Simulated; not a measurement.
{"formula": "NiRuSi2", "space_group": "P2_1", "property": "electric field gradients and quadrupole couplings", "method": {"name": "r²SCAN", "program": "our DFT code", "known_error": "In our tests on 74 crystals, 83 quadrupole couplings of various elements lay typically 10% from the measured ones, and within 25% four times in five, though small ones can be far off."}, "notes": ["The gradients are for atoms at rest. Vzz is the tensor's principal value of largest size. A coupling is the size of eQVzz/h, for the isotope's tabulated quadrupole moment Q (Stone, IAEA, INDC(NDS)-0833, 2021). A site's number counts its element's sites in the structure's order.", "The gradient at Ni is less sure than the known error says. In our repeats of gradients over 0.3 × 10²¹ V/m² that passed our other checks, our DFT code's and VASP's sizes differed by over a quarter at 17 of 48 sites of Ni and 12 of 44 of Ir, against 4% of all others."], "caution": "Some of these results are doubtful; see the notes after them.", "values": {"sites": {"Ni": {"Vzz_1e21_V_per_m2": 1.96, "asymmetry": 0.11, "Vzz_axis": "at 88° to its shortest bond (to Si)", "isotope": "61Ni", "quadrupole_coupling_size_MHz": 7.66, "highest_NQR_line_MHz": 3.84}, "Ru": {"Vzz_1e21_V_per_m2": -1.77, "asymmetry": 0.65, "isotope": "101Ru", "quadrupole_coupling_size_MHz": 19.7, "highest_NQR_line_MHz": 5.54}, "Si1": {"Vzz_1e21_V_per_m2": 2.49, "asymmetry": 0.79}, "Si2": {"Vzz_1e21_V_per_m2": -4.42, "asymmetry": 0.46}}}, "structure": {"cell": {"a": 4.566, "b": 4.611, "c": 4.56, "beta": 89.93}, "sites": [["Ni", "2a", 0.1435, 0, 0.101], ["Ru", "2a", 0.3486, 0.7093, 0.6218], ["Si", "2a", 0.152, 0.1965, 0.5929], ["Si", "2a", 0.3296, 0.51, 0.0995]], "relaxed_in": "r²SCAN", "starting_structure": "a guess, made by putting other elements into another crystal's structure, and relaxing or resizing it with learned potentials"}, "ground_state": {"method": "r²SCAN", "program": "our DFT code", "energy_above_hull_meV_per_atom": 0, "magnetic_order": "none"}, "notes_on_the_results": {"notes": ["Among the atoms of Ni, Vzz lies along 2 different directions.", "By Löwdin's projections, Ni's d orbitals hold 8.90 electrons, and dxy + dx²−y² − (dxz + dyz)/2 − dz² is 0.00, with z along the axis of Vzz. These counts move charge from anions to cations, so they compare only between sites with like neighbours, and to about 0.03 electron. A positive imbalance makes Vzz more positive, but uneven p orbitals, which aren't counted, often outweigh it.", "At Ru, Si1 and Si2, a coarser mesh of k-points may change the gradient by up to a quarter, or by 0.04 × 10²¹ V/m² where it is small.", "The remaining notes are on the crystal's structure and ground state.", "The ground state's bands, in r²SCAN, touch or overlap only slightly, and that functional can close a real gap."]}, "run_times": {"this_property": ["Our DFT code, r²SCAN single point with electric field gradients, 2 runs (8 atoms): 27 s (1,936 k-points) and 52 s (3,888 k-points) on 16 vCPUs (AMD EPYC).", "Our DFT code, r²SCAN single point (8 atoms, 896 k-points): 19 s on 16 vCPUs (AMD EPYC).", "Together these used 26 vCPU-minutes."]}}